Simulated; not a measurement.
{"formula": "GeSi", "space_group": "P-6m2", "property": "lattice thermal conductivity", "of": {"temperature_K": 300}, "method": {"name": "the phonons' Boltzmann equation with three-phonon, four-phonon and isotope scattering, and wave-like tunnelling between branches, on forces from r²SCAN", "program": "The DFT code, phono3py 4.13 and FourPhonon 1.3, with our own scripts for the force constants", "known_error": "In our test of r²SCAN near 300 K on 44 crystals that are bonded in three dimensions, it lay typically 13% above single crystals' measured values and 50% above polycrystals', and one in ten was off by a factor of 2."}, "notes": ["Ge and Si are ordered here on sites with like surroundings, over which a real sample may mix them at random. The conductivity is the ordered model's. Scattering by disorder is left out, so the disordered alloy's may be several times lower, above all where it mixes unlike masses.", "The conductivity is a mean over directions, for the perfect lattice as it is at 0 K, whether or not that survives to this temperature.", "The force constants were fitted to the forces in 108 randomly displaced supercells, with Born charges found by perturbation theory with r²SCAN.", "The strongest bonds set the cubic forces' share, which says little of a loosely held atom.", "The carriers' medians are weighted by the heat that each mode carries, and that of the free path needn't be the product of the other two. These medians follow whichever modes still carry the heat, so more scattering can raise them.", "Branches are counted from the lowest at each wavevector.", "The phonons' mesh has 3,971 wavevectors, and a listed mode's share of the heat is that of all its equivalent wavevectors together. The modes nearest Γ also stand for the longer waves that the mesh misses, so their shares, and those of the lowest frequencies, depend on the mesh.", "The grains' walls are taken to scatter every phonon. The values by axis within one grain include tunnelling.", "Wavevectors q are in the reciprocal axes of the conventional cell."], "caution": "The crystal's structure or ground state is in some doubt; see the notes after the results.", "values": {"conductivity_W_per_m_K": 82, "conductivity_by_axis_W_per_m_K": {"a": 92, "b": 92, "c": 63}, "isotopically_pure_conductivity_W_per_m_K": 98, "conductivity_in_100_nm_grains_W_per_m_K": 20, "conductivity_by_axis_within_one_100_nm_grain_W_per_m_K": {"a": 23, "b": 23, "c": 16}, "frequency_below_which_heat_is_carried_in_100_nm_grains_cm-1": {"50%": 108, "90%": 193}, "percent_of_heat_by_the_lowest_three_branches_in_100_nm_grains": 61, "lattice_thermal_diffusivity_mm2_per_s": 49, "isochoric_heat_capacity_MJ_per_m3_K": 1.67, "heat_carriers": {"median_free_path_nm": 800, "median_speed_km_per_s": 3.4, "median_lifetime_ps": 220, "percent_of_heat_capacity_that_carries_half_the_heat": 0.86}, "frequency_below_which_heat_is_carried_cm-1": {"50%": 63, "90%": 131}, "percent_of_heat_by_frequency_cm-1": {"0 to 40": 27, "40 to 60": 20, "60 to 80": 20, "80 to 100": 11, "100 to 120": 9, "120 to 140": 5, "140 to 160": 3, "160 to 180": 1, "over 180": 4}, "percent_of_heat_by_branch": {"1": 30, "2": 31, "3": 24, "4": 7, "5": 7, "6": 1, "7 to 12": 1}, "modes_that_carry_the_most_heat": [{"branch": 3, "at": "q = (1/19, 0, 0)", "equivalent_wavevectors": 6, "frequency_cm-1": 35, "speed_km_per_s": 6.6, "lifetime_ps": 760, "percent_of_heat": 5.4}, {"branch": 3, "at": "q = (1/19, 0, 1/11)", "equivalent_wavevectors": 12, "frequency_cm-1": 44, "speed_km_per_s": 6.2, "lifetime_ps": 390, "percent_of_heat": 4.1}, {"branch": 2, "at": "q = (1/19, 0, 0)", "equivalent_wavevectors": 6, "frequency_cm-1": 21, "speed_km_per_s": 3.9, "lifetime_ps": 1500, "percent_of_heat": 3.7}, {"branch": 1, "at": "q = (1/19, 0, 1/11)", "equivalent_wavevectors": 12, "frequency_cm-1": 26, "speed_km_per_s": 3.6, "lifetime_ps": 740, "percent_of_heat": 2.8}, {"branch": 3, "at": "q = (1/19, 1/19, 1/11)", "equivalent_wavevectors": 12, "frequency_cm-1": 64, "speed_km_per_s": 6.0, "lifetime_ps": 320, "percent_of_heat": 2.6}, {"branch": 2, "at": "q = (1/19, 0, 1/11)", "equivalent_wavevectors": 12, "frequency_cm-1": 30, "speed_km_per_s": 4.2, "lifetime_ps": 520, "percent_of_heat": 2.6}, {"branch": 2, "at": "q = (2/19, 1/19, 1/11)", "equivalent_wavevectors": 24, "frequency_cm-1": 55, "speed_km_per_s": 3.5, "lifetime_ps": 400, "percent_of_heat": 2.0}, {"branch": 1, "at": "q = (1/19, 1/19, 1/11)", "equivalent_wavevectors": 12, "frequency_cm-1": 39, "speed_km_per_s": 3.8, "lifetime_ps": 590, "percent_of_heat": 1.9}], "heat_capacity_weighted_anharmonic_linewidth_percent_of_frequency": 0.35, "cubic_forces_at_classical_thermal_displacements_percent_of_harmonic": 14, "four_phonon_percent_of_heat_carrying_phonons_scattering": 8, "tunnelling_percent_of_conductivity": 0}, "structure": {"cell": {"a": 3.907, "c": 6.454}, "sites": [["Ge", "2g", 0, 0, 0.191], ["Si", "2h", "1/3", "2/3", 0.3166]], "relaxed_in": "r²SCAN", "starting_structure": "a calculated one from the Alexandria database"}, "ground_state": {"method": "r²SCAN", "program": "dft", "energy_above_hull_meV_per_atom": 24, "magnetic_order": "none"}, "notes_on_the_results": {"notes": ["The conductivity would be 10% higher without four-phonon scattering, and 1% lower in the relaxation-time approximation.", "Our own correction for the longest sound waves, which phono3py's mesh samples poorly, gives 11% of the conductivity.", "By the fitted force constants, the lowest optical mode at Γ is 76 cm⁻¹, moving the atoms mostly perpendicular to c, with 75% of its kinetic energy on Ge and 25% on Si; and the lowest mode of the waves that double the cell, at A, is 66 cm⁻¹, moving the atoms mostly perpendicular to c, with 71% of its kinetic energy on Ge and 29% on Si. A mode can be low because its atoms are heavy, so these shares needn't show which atom is held most loosely.", "A separate calculation of its harmonic spectrum, by frozen waves, found no imaginary mode at its own wavevectors.", "The remaining notes are on the crystal's structure and ground state.", "Another structure of this formula, one from the Materials Project in space group P2_1, lies 16 meV per atom below the crystal.", "At its size, the gap in r²SCAN is typically 20 to 40% too narrow, by our tests, and can be under half the real one."]}, "run_times": {"this_property": ["Drawing of randomly displaced supercells: 1 s on 4 vCPUs (AMD EPYC).", "r²SCAN single point, 100 runs: from 7 s (16 atoms, 3×3×3 k-mesh) to 22 s (32 atoms, 12 k-points) on 4 vCPUs (AMD EPYC), summing to 23 min.", "r²SCAN single point, 12 runs: from 9 s (28 atoms, 20 k-points) to 19 s (32 atoms, 36 k-points) on 16 vCPUs (AMD EPYC), summing to 2.5 min.", "r²SCAN DFPT permittivity and Born charges with their ground state (4 atoms, 320 k-points, 1,372-point k-mesh for the density and further k-points of its own for the field's response): 1.7 min on 4 vCPUs (AMD EPYC).", "phono3py and FourPhonon, phonon Boltzmann transport with three-phonon scattering and randomly sampled four-phonon processes, after a fit of force constants to given forces (4 atoms, 3,971 three-phonon q-points): 3.8 min on 16 vCPUs (AMD EPYC).", "Together these used 3.3 vCPU-hours."]}}